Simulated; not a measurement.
{"material": "P31c Si₃N₄(10-10) on P4₂/mnm IrO₂(100), which rearranged", "what": "A dielectric film's permittivity, and the inverse capacitance of its ideal interface, calculated in r²SCAN+rVV10", "check_against_measurements": "The interface capacitance from this method failed its check against measurements, so it is only an ideal, abrupt interface's and shouldn't be taken for a real device's. On six measured capacitors it did worse than guessing, being about 60 m²/F too low for two of amorphous Al₂O₃, for which sapphire stood in, and from 7 too low to 9 too high for the others. The permittivities were far better than guessing, but also missed the bars that were set beforehand: the static one through a few crystals with soft modes, and the electronic one narrowly.", "cell": {"method": "Both lattices are from r²SCAN+rVV10 in VASP, and the electrode is strained to fit the film. This is the pair's smallest fit, whose faces needn't be those that would grow. The learned potential PET-MAD, with D3's dispersion, relaxed 64 placings and chose the endings and how the two lie. r²SCAN+rVV10 in our DFT code then relaxed the stack to 0.01 eV/Å, within any symmetry that it nearly had, and with the electrode's last 3 Å held where that potential left it. The DFT runs have no spin. It wasn't searched for unstable modes, and nothing tests whether the two would react.", "film": {"bulk_lattice_lengths_A": [7.744, 7.744, 5.614], "atoms": 112, "thickness_between_outer_atoms_A": 26.9, "plane_at_the_interface_before_relaxing": "3 N"}, "electrode": {"bulk_lattice_lengths_A": [4.47, 4.47, 3.159], "atoms": 54, "thickness_between_outer_atoms_A": 13.1, "plane_at_the_interface_before_relaxing": "3 O", "strain_in_the_plane": "+2.6% and +0.1%"}, "shortest_distance_across": "1.61 Å, from the electrode's O to the film's Si"}, "warnings": ["Some of these results are doubtful; see the notes after them."], "definitions": "The permittivity is along the film's normal. For a film of thickness t, 1/C per area is t/(ε ε₀) plus this one interface's inverse capacitance, and a capacitor's other interface adds its own. t counts from where the film would begin if all its atoms had the density of its middle, and each Å by which that plane is moved into the film adds 11.29/ε m²/F. A negative value only means that the film acts thinner than t. The added oxide thickness is the same quantity in Å of SiO₂. The electrode's imperfect screening is included. A small part of that, the Fermi level's rise within its bands, was worked out from its levels outside the program. Here t counts from -0.02 Å above the electrode's highest atom. Our DFT code's own output counts t from the input's dielectric_boundary, midway between the two sides, and lacks that small part, so it prints another value.", "with_relaxed_ions": {"method": "r²SCAN+rVV10, on 5×4 k-points with 0.15 eV of Gaussian smearing. A charged sheet over the film draws in 3×10¹² electrons per cm², and the values come from a straight line through the potential's change in the film. The ions relax in its field, at 0 K, with the film free along its normal and in shear but clamped in its plane. Constant forces cancel those that the first relaxation left.", "program": "Our DFT code (PAW, 500 eV)", "known_error": "The permittivity was a median of 4% from measurements at room temperature, on 39 crystals, but four of the five measured above 30 came out 18 to 110% too high. The inverse capacitance failed its check, and in trials on about 40 stacks a thicker film, a tighter relaxation or an electrode's finer k-mesh moved it by up to 0.8 m²/F, but for one that then fell into another structure.", "warnings": ["Some of these results are doubtful; see the notes after them."], "errors_from_the_lines_bend_and_any_leak_alone": {"permittivity": 0.01, "inverse_capacitance_m2_per_F": 0.03}, "static_permittivity": 7.84, "inverse_interface_capacitance_m2_per_F": 0.2, "added_oxide_thickness_A": 0.1, "notes_on_the_results": {"warnings": ["The gate stack's results may be far off because 0.1% of the carriers leaked into the film. Try fewer carriers or a smaller smearing width. If the film atoms closest to the channel are conducting, move dielectric_boundary past them."]}}, "with_frozen_ions": {"method": "r²SCAN+rVV10, on 5×4 k-points with 0.15 eV of Gaussian smearing. A charged sheet over the film draws in 3×10¹² electrons per cm², and the values come from a straight line through the potential's change in the film. The ions are frozen.", "program": "Our DFT code (PAW, 500 eV)", "known_error": "The permittivity was 5% too high on average, against 36 measured crystals. This inverse capacitance wasn't compared with measurements. A k-mesh twice as fine moved it by up to 0.3 m²/F on ten electrodes. VASP repeated it within 0.5 on five of the six stacks that had a value in both codes.", "warnings": ["Some of these results are doubtful; see the notes after them."], "errors_from_the_lines_bend_and_any_leak_alone": {"permittivity": 0.004, "inverse_capacitance_m2_per_F": 0.04}, "electronic_permittivity": 4.07, "inverse_interface_capacitance_m2_per_F": 0.0, "added_oxide_thickness_A": 0.0, "notes_on_the_results": {"warnings": ["The gate stack's results may be far off because 0.1% of the carriers leaked into the film. Try fewer carriers or a smaller smearing width. If the film atoms closest to the channel are conducting, move dielectric_boundary past them."]}}, "bulk_crystal": {"method": "The dielectric response of the film's bulk crystal in r²SCAN+rVV10, along the film's normal, at 0 K and in a fixed cell", "program": "our DFT code", "known_error": "Against measurements, the electronic value was 5% too high on average (41 crystals). The static one was a median of 5% off (43), but up to 60% too high where a mode is soft, and over three times too high in rutile.", "pressure_at_this_lattice_GPa": 0.0, "static_permittivity": 7.84, "electronic_permittivity": 4.07}, "structure": {"about": "As relaxed above. The first 112 atoms are the film's.", "cell_in_the_plane_A": [[5.614, 0.0], [0.0, 7.744]], "symbols": "N N N Si Si Si Si N N N N N Si Si Si Si N N N N N Si Si Si Si N N N N N N Si Si Si Si N N N N N Si Si Si Si N N N N N Si Si Si Si N N N N N N Si Si Si Si N N N N N Si Si Si Si N N N N N Si Si Si Si N N N N N N Si Si Si Si N N N N N Si Si Si Si N N N N N Si Si Si Si N N N O Ir O O Ir O O Ir O O Ir O O Ir O O Ir O O Ir O O Ir O O Ir O O Ir O O Ir O O Ir O O Ir O O Ir O O Ir O O Ir O O Ir O O Ir O", "positions_A": "2.46 0.09 45.51; 0.57 2.39 46.11; 1.16 5.19 45.94; 0.38 3.88 45.41; 1.53 1.45 45.21; 1.42 6.43 44.90; 3.82 7.44 44.26; -0.20 6.66 44.02; 2.68 6.26 43.70; 5.14 3.86 43.88; 1.20 1.65 43.54; 3.93 1.20 43.36; 5.26 2.29 43.08; 5.25 5.29 42.83; 2.46 1.34 42.42; 2.46 6.10 42.05; 1.11 5.04 41.85; 4.03 5.50 41.57; 2.19 7.70 41.44; -0.17 2.66 41.40; 2.65 2.63 41.30; 1.24 3.57 40.94; 4.09 2.55 40.34; 4.16 5.48 39.83; 2.49 0.20 39.76; 4.01 1.02 39.52; 2.72 6.29 39.26; 1.30 3.86 39.24; 4.13 3.86 39.22; -0.09 6.32 39.21; 1.21 1.01 38.92; 5.29 0.21 38.68; 1.32 5.49 38.65; 1.31 2.55 38.11; 4.12 3.55 37.53; -0.11 2.62 37.12; 2.70 2.66 37.10; 4.97 -0.01 36.99; 1.21 5.55 36.92; 4.02 5.02 36.61; 5.29 6.16 36.34; 5.29 1.34 35.96; 2.48 5.21 35.79; 2.48 2.30 35.41; 1.20 1.15 35.14; 4.01 1.68 34.84; 2.16 3.87 34.76; -0.10 6.53 34.66; 2.70 6.49 34.64; 1.32 7.42 34.22; 4.13 6.42 33.65; 4.12 1.62 33.10; 2.48 4.09 33.07; 4.01 4.89 32.83; 2.70 2.45 32.54; 1.32 7.74 32.52; 4.13 7.74 32.53; -0.10 2.45 32.51; 1.21 4.89 32.22; 5.29 4.09 31.97; 1.32 1.62 31.95; 1.32 6.42 31.40; 4.13 7.42 30.83; -0.10 6.49 30.41; 2.70 6.53 30.39; 4.97 3.87 30.29; 1.21 1.68 30.21; 4.01 1.15 29.91; 5.29 2.30 29.64; 5.29 5.21 29.25; 2.48 1.34 29.09; 2.48 6.17 28.70; 1.20 5.02 28.43; 4.01 5.55 28.13; 2.17 7.74 28.05; -0.11 2.66 27.95; 2.70 2.62 27.93; 1.32 3.55 27.52; 4.12 2.55 26.94; 4.12 5.50 26.40; 2.48 0.22 26.37; 4.01 1.03 26.11; 2.70 6.32 25.85; 1.32 3.87 25.82; 4.13 3.87 25.81; -0.11 6.33 25.80; 1.20 1.03 25.51; 5.29 0.23 25.25; 1.31 5.50 25.26; 1.32 2.56 24.69; 4.13 3.55 24.11; -0.09 2.63 23.69; 2.70 2.65 23.68; 4.98 0.02 23.56; 1.21 5.56 23.54; 4.02 5.04 23.22; -0.31 6.17 22.95; 5.29 1.37 22.51; 2.48 5.25 22.42; 2.47 2.32 21.98; 1.19 1.17 21.64; 4.02 1.78 21.40; 2.17 3.91 21.38; -0.07 6.49 21.25; 2.70 6.55 21.31; 1.33 7.42 20.75; 4.12 6.45 20.31; 4.00 1.67 19.66; 2.21 4.11 19.68; 3.61 5.15 19.18; 2.55 2.49 19.17; 4.17 7.77 19.26; 4.47 7.74 6.00; 0.24 6.76 6.99; 0.05 0.85 7.82; 4.69 5.99 8.29; 3.07 6.80 9.17; 1.45 7.60 10.04; 4.26 7.60 10.51; 0.26 6.80 11.38; 0.01 0.84 12.24; 4.70 6.00 12.71; 3.08 6.81 13.57; 1.45 7.60 14.42; 4.26 7.62 14.90; 0.26 6.79 15.76; -0.01 0.81 16.66; 4.68 5.99 17.07; 3.08 6.80 17.93; 1.49 7.63 19.08; 0.73 5.15 6.00; 2.11 4.18 6.99; 1.92 6.01 7.82; 0.94 3.41 8.29; 4.94 4.21 9.17; 3.32 5.02 10.04; 0.52 5.02 10.51; 2.14 4.22 11.37; 1.89 6.00 12.23; 0.95 3.42 12.70; 4.95 4.22 13.56; 3.33 5.03 14.43; 0.52 5.02 14.88; 2.14 4.21 15.75; 1.86 5.95 16.63; 0.92 3.31 16.95; 5.02 4.24 17.95; 0.88 4.83 19.13; 2.60 2.57 6.00; 3.98 1.60 6.99; 3.79 3.43 7.82; 2.81 0.83 8.29; 1.20 1.63 9.17; 5.19 2.44 10.04; 2.39 2.44 10.51; 4.01 1.64 11.37; 3.76 3.42 12.23; 2.82 0.84 12.70; 1.21 1.64 13.56; 5.20 2.44 14.43; 2.43 2.45 14.86; 4.01 1.64 15.77; 3.74 3.44 16.66; 2.75 0.80 16.98; 1.24 1.63 17.95; 5.26 2.46 18.91"}, "notes_on_the_results": {"warnings": ["The electrode's bonds have changed by 0.26 Å rms since it was joined, so it may no longer have the named structure.", "At the interface, 1 O of the electrode's atoms lost at least half of their bonds within it."]}, "run_times": ["structure search with the learned potential PET-MAD and D3 (166 atoms): 519 s on 16 vCPUs (Intel Xeon).", "r²SCAN+rVV10 relaxation of the stack in our DFT code (166 atoms): 736 s on 32 vCPUs (AMD EPYC).", "r²SCAN+rVV10 gating of the stack with frozen ions in our DFT code (166 atoms): 847 s on 16 vCPUs (AMD EPYC).", "r²SCAN+rVV10 gating of the stack with relaxed ions in our DFT code (166 atoms): 1,829 s on 32 vCPUs (AMD EPYC).", "r²SCAN+rVV10 dielectric response of the bulk crystal in our DFT code (28 atoms): 87 s on 16 vCPUs (AMD EPYC)."]}